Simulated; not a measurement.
{"formula": "Pd5Pt", "space_group": "Cmmm", "property": "magnetic moments under pressure", "method": {"name": "r²SCAN, from cells of slightly less and more volume with the shape and atoms relaxed, at 0 K", "program": "dft", "known_error": "In our tests of r²SCAN on three strongly magnetic metals, the net moment's fall with pressure was within 12% of the measured one in two of them, but three times too small in YFe₂, and in 29 crystals whose d ln m/d ln V was 1 or more, another meta-GGA found no magnetic order in half, and typically differed by a factor of two in the rest."}, "notes": ["The values leave out spin–orbit coupling.", "The remaining notes are on the crystal's structure and ground state.", "The magnetic orders were compared without spin–orbit coupling, which is strong on Pt, and can change which is lowest."], "caution": "The crystal's structure or ground state is in some doubt; see the notes after the results.", "values": {"log_moment_slope_with_log_volume": 2.22, "hydrostatic_bulk_modulus_GPa": 195}, "structure": {"cell": {"a": 3.908, "b": 11.779, "c": 3.912}, "sites": [["Pd", "2a", 0, 0, 0], ["Pd", "4i", 0, 0.3339, 0], ["Pd", "4j", 0, 0.1669, 0.5], ["Pt", "2c", 0.5, 0, 0.5]], "relaxed_in": "r²SCAN", "starting_structure": "a calculated one from the Alexandria database"}, "ground_state": {"method": "r²SCAN", "program": "dft", "energy_above_hull_meV_per_atom": 4, "magnetic_order": "ferromagnetic"}, "notes_on_the_results": {"notes": ["With 2% less and more volume (steps of 0.02 in ln V), and the shape and atoms relaxed, in the same magnetic order, the pressure changes by +4.11 and −3.69 GPa, which is a bulk modulus of 195 GPa. Each 1% of volume changes a by 0.31%, b by 0.36% and c by 0.32%.", "The integral of the spin density's size, which is 0.40 μB per atom, changes by −4.90% when squeezed and by +3.96% when stretched, so d ln m/d ln V is 2.22. The net moment changes by −0.101 and +0.080 μB per formula unit.", "The remaining notes are on the crystal's structure and ground state.", "DFT often gives a metal weak moments that the real one lacks, so this one's may not be real."]}, "run_times": {"this_property": ["r²SCAN relaxation in a fixed cell, 8 runs (6 atoms, 972 k-points, spin-polarised): from 8 s (1 step) to 57 s (3 steps) on 16 vCPUs, summing to 4.2 min."]}}